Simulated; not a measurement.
{"formula": "Sc6MnPd5", "space_group": "Immm", "property": "altermagnetism and spin splitting", "method": {"name": "r²SCAN", "program": "dft", "known_error": "Its classing of a given order agreed with a second analysis for all 137 antiferromagnets in our tests, so it is as sure as the calculated order and structure."}, "notes": ["The remaining notes are on the crystal's structure and ground state.", "r²SCAN can give a metal moments that are too large, or that the real one lacks, and can choose the wrong order."], "values": {"is_altermagnet": false, "largest_spin_moment_within_a_sphere_μB": 4.07}, "structure": {"cell": {"a": 4.673, "b": 6.617, "c": 14.103}, "sites": [["Sc", "4g", 0, 0.2602, 0], ["Sc", "8l", 0, 0.2468, 0.3302], ["Mn", "2b", 0, 0.5, 0.5], ["Pd", "2c", 0.5, 0.5, 0], ["Pd", "4i", 0, 0, 0.1519], ["Pd", "4j", 0.5, 0, 0.3283]], "relaxed_in": "r²SCAN", "starting_structure": "a calculated one from the Alexandria database"}, "ground_state": {"method": "r²SCAN", "program": "dft", "energy_above_hull_meV_per_atom": 31, "magnetic_order": "antiferromagnetic"}, "notes_on_the_results": {"notes": ["In the calculated order, spins are parallel out to 8.10 Å, and opposed in all of the Mn–Mn pairs at 8.13 Å and in none at 9.35 Å. The real crystal's pattern can be another.", "It isn't an altermagnet, since a translation takes one spin's atoms to the other's, which makes the two spins' bands the same at every k-point. None of the orders that were searched is one."]}}